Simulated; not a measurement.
{"formula": "C32H28Br2CuN4", "space_group": "P-1", "property": "refractive index and optical absorption", "method": {"name": "r²SCAN+rVV10 by independent particles, moved to HSE06's gap, without excitons, local fields, phonons or spin–orbit coupling", "program": "dft", "known_error": "We have no test on magnets, and in our tests on 54 other crystals with direct gaps over 1.2 eV, it missed the refractive index measured below the gap by 3% on average."}, "notes": ["In a magnet one shift for all transitions is crude, and those within an ion's own shell, which colour many such crystals, are missing. Local fields, which are strong in a molecule or a molecular ion, would lower the index most along its bonds, and can halve the birefringence.", "The onsets share the error of HSE06's gap. In our tests on 44 magnetic insulators of 3d metals, HSE06 missed the measured gap, mostly an edge of absorption, by 0.7 eV on average, and was usually too wide.", "Coordinates of k are in the reciprocal axes of the conventional cell.", "The remaining notes are on the crystal's structure and ground state.", "r²SCAN binds monovalent Cu in halides too weakly against divalent Cu and the metal, by 0.3 to 0.5 eV for each Cu atom in our tests against measurement. So it makes the real CuCl, CuBr and CuI unstable, and halides with less Cu too stable.", "Without a U, the gap in r²SCAN+rVV10 of a compound with moments on an open d shell can be several times too narrow.", "r²SCAN+rVV10 can choose the wrong magnetic order, or give one to a crystal that really has none."], "caution": "Some of these results are doubtful; see the notes after them.", "structure": {"cell": {"a": 6.058, "b": 7.329, "c": 15.351, "alpha": 101.73, "beta": 96.97, "gamma": 94.05}, "sites": [["N", "2i", 0.1957, 0.1962, 0.0845], ["N", "2i", 0.4789, 0.4098, 0.1362], ["H", "2i", 0.0193, 0.9188, 0.5742], ["H", "2i", 0.1121, 0.6463, 0.2941], ["H", "2i", 0.1569, 0.3779, 0.527], ["H", "2i", 0.1874, 0.4914, 0.8142], ["H", "2i", 0.2027, 0.8366, 0.4484], ["H", "2i", 0.2495, 0.2268, 0.3451], ["H", "2i", 0.2412, 0.8745, 0.8894], ["H", "2i", 0.2501, 0.5731, 0.6799], ["H", "2i", 0.2676, 0.5003, 0.9293], ["H", "2i", 0.3569, 0.3217, 0.8467], ["H", "2i", 0.4001, 0.045, 0.6517], ["H", "2i", 0.4322, 0.2628, -0.0006], ["H", "2i", 0.4332, 0.1729, 0.4618], ["H", "2i", 0.5099, 0.0202, 0.8093], ["Cu", "1a", 0, 0, 0], ["C", "2i", 0.0231, 0.1867, 0.2225], ["C", "2i", 0.0692, 0.908, 0.6431], ["C", "2i", 0.0823, 0.1744, 0.312], ["C", "2i", 0.186, 0.2652, 0.1743], ["C", "2i", 0.1916, 0.8852, 0.8202], ["C", "2i", 0.2708, 0.6393, 0.3338], ["C", "2i", 0.2826, 0.9786, 0.6863], ["C", "2i", 0.3229, 0.7471, 0.4204], ["C", "2i", 0.3166, 0.371, 0.5662], ["C", "2i", 0.3217, 0.4675, 0.8633], ["C", "2i", 0.3438, 0.9658, 0.775], ["C", "2i", 0.3626, 0.4021, 0.2072], ["C", "2i", 0.3728, 0.2858, 0.0639], ["C", "2i", 0.3683, 0.4804, 0.6526], ["C", "2i", 0.4244, 0.5231, 0.2967], ["C", "2i", 0.4712, 0.2576, 0.5294], ["Br", "2i", 0.1557, 0.7624, 0.0759]], "relaxed_in": "r²SCAN+rVV10", "starting_structure": "a measured one from the Crystallography Open Database"}, "values": {"refractive_index_at_long_wavelengths": 1.83, "electronic_permittivity": 3.34, "refractive_index_at_589_nm": 1.88, "refractive_index_at_589_nm_by_polarisation": {"at 22° from b": 1.76, "at 41° from c": 1.92, "at 50° from c": 1.97}, "birefringence_at_long_wavelengths": 0.195, "birefringence_at_589_nm": 0.205, "abbe_number": 19, "onset_of_direct_absorption_at_1_per_μm_eV": 3.4, "onset_above_band_gap_eV": 0.62, "onset_of_direct_absorption_at_10_per_μm_eV": 3.81, "direct_absorption_at_589_nm_per_μm": 0, "efficiency_of_an_ideal_solar_cell_0.5_μm_thick_by_direct_absorption_percent": 2.7}, "ground_state": {"method": "r²SCAN+rVV10", "program": "dft", "energy_above_hull_meV_per_atom": 183, "magnetic_order": "ferromagnetic", "kind_of_order_is_decided_in_this_method": false}, "notes_on_the_results": {"notes": ["Every transition is moved up by 1.19 eV, which makes the least direct gap 2.82 eV, as in HSE06. The band gap in HSE06 is 2.77 eV, and without a phonon or the flip of a spin nothing is absorbed between the two.", "The transition across r²SCAN+rVV10's least direct gap, at the zone-boundary point k = (0.5, 0, 0), is forbidden or nearly so: its Kane energy 2|p|²/m is under 0.01 eV. The first transition at that point whose mean Kane energy is 1 eV or more lies 1.89 eV higher.", "Direct absorption that is under 1 per μm, but can still matter in a thick piece, begins at the least direct gap of 2.82 eV.", "Some polarisation reaches 1 per μm at 2.83 eV, but from 3.19 to 3.37 eV none does, and only at 4.72 eV do they all. The first polarisation lies nearly perpendicular to the ac plane and the last at 32° from c, 69° apart. In between, the strongest absorption falls back to 0.05 per μm, at 3.05 eV.", "Up to 10 eV, the mean ε₂, smoothed by 0.1 eV, has peaks of 0.87 at 3.8 eV, 3.0 at 4.8 eV, 2.8 at 5.3 eV and 4.3 at 6.6 eV.", "Sunlight (AM1.5G) offers 3.3 mA/cm² above the band gap of 2.77 eV, of which a film 500 nm thick on a mirror, with no reflection at its front, absorbs 1.2. With only the radiative loss of a perfect absorber with that gap, a film's efficiency would be 2.7%.", "A weaker band lies below the main absorption, and the onset at 1 per μm may be either's.", "The remaining notes are on the crystal's structure and ground state.", "The magnetic order is undecided, since the lowest states are too close to rank with confidence."]}, "run_times": {"this_property": ["HSE06 single point with band energies (67 atoms, 12 k-points, bands at 8 k-points, spin-polarised): 1.7 min on 32 vCPUs (Intel Xeon).", "r²SCAN+rVV10 single point with independent-particle optics (67 atoms, 64 k-points, 266 bands, k·p interpolation between the k-points, spin-polarised): 5.2 min on 16 vCPUs (Intel Xeon).", "r²SCAN+rVV10 single point with independent-particle optics (67 atoms, 64 k-points, 1 k-point for the optics, 87 empty bands, spin-polarised): 3.6 min on 16 vCPUs (Intel Xeon).", "Together these used 3.3 vCPU-hours."]}}